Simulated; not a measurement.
{"formula": "CsN3", "space_group": "I4/mcm", "property": "dielectric response", "method": {"name": "r²SCAN perturbation theory, at 0 K", "program": "dft", "known_error": "In our tests against measurements, in r²SCAN, electronic permittivities of main-group and closed-shell compounds were typically 4% too high (65 crystals), and static ones under 20 were 4% off (85, mostly measured at room temperature)."}, "notes": ["The indices and the reflectance, at normal incidence, hold well below the gap and above the vibrations, and the polarisability is by Clausius and Mossotti's relation. A single permittivity is a mean over directions, and the single index and the reflectance follow from the mean electronic permittivity. The principal indices are listed lowest first, and the birefringence is their spread.", "Tensors have x along a and y in the plane of a and b, and a Born tensor is that of the atom at its site's listed position, with a row for each direction of the field. An element's sites are numbered in the structure's order.", "The listed frequencies are harmonic, at Γ and transverse, with each degenerate set given once. Stability away from Γ wasn't calculated.", "The remaining notes are on the crystal's structure and ground state.", "r²SCAN makes azides too stable beside N₂. So an azide can seem stable though the real one would release energy by giving off N₂.", "The gap in r²SCAN is typically 20 to 30% too narrow, by our tests."], "values": {"static_permittivity": 5.69, "electronic_permittivity": 2.54, "ionic_permittivity": 3.15, "refractive_index": 1.59, "principal_refractive_indices": [1.479, 1.649, 1.649], "birefringence": 0.171, "reflectance_below_the_gap": 0.053, "electronic_polarisability_Å3_per_formula_unit": 7.08, "static_permittivity_tensor": [[5.92, 0, 0], [0, 5.92, 0], [0, 0, 5.22]], "electronic_permittivity_tensor": [[2.72, 0, 0], [0, 2.72, 0], [0, 0, 2.19]], "born_charges_e": [{"site": "Cs", "mean": 1.32, "tensor": [[1.3, 0, 0], [0, 1.3, 0], [0, 0, 1.35]]}, {"site": "N1", "mean": 1.24, "tensor": [[1.96, 2.13, 0], [2.13, 1.96, 0], [0, 0, -0.2]]}, {"site": "N2", "mean": -1.28, "tensor": [[-1.63, -0.97, 0], [-0.97, -1.63, 0], [0, 0, -0.58]]}], "infrared_active_frequencies_cm-1": [90, 103, 124, 657, 658, 2091], "permittivity_that_each_adds": [1.43, 1.01, 0.6, 0.0, 0.01, 0.09], "other_optical_frequencies_cm-1": [46, 70, 93, 112, 145, 156, 659, 1357, 1358], "highest_polar_longitudinal_frequency_cm-1": 2143}, "measured": ["Measured: highest zone-centre phonon 2022 cm⁻¹ (azide antisymmetric stretch (nu3), infrared active)."], "structure": {"cell": {"a": 6.573, "c": 8.089}, "sites": [["Cs", "4a", 0, 0, 0.25], ["N", "4d", 0, 0.5, 0], ["N", "8h", 0.1267, 0.6267, 0]], "relaxed_in": "r²SCAN", "starting_structure": "a measured one from the Crystallography Open Database"}, "ground_state": {"method": "r²SCAN", "program": "dft", "energy_above_hull_meV_per_atom": 0, "magnetic_order": "none"}, "notes_on_the_results": {"notes": ["Of the 3.15 that the ions add to the mean permittivity, 1.43 comes from the vibration at 90 cm⁻¹ (kinetic energy 84% N and 16% Cs), 1.01 from that at 103 cm⁻¹ (76% N and 24% Cs) and 0.60 from that at 124 cm⁻¹ (92% N). The polar vibrations' mean frequency, weighted by what each adds and taken over inverse squares, is 100 cm⁻¹.", "The lowest optical vibration's kinetic energy is 89% Cs and 11% N, and the highest one's 100% N.", "The structure's symmetry forbids piezoelectricity."]}, "run_times": {"this_property": ["r²SCAN DFPT Γ-point phonons, permittivity and Born charges with their ground state (8 atoms, 75 k-points, further k-points of its own for the field's response): 9 s on 16 vCPUs (AMD EPYC)."]}}